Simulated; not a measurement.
{"film": "hydrogenated amorphous silicon nitride (SiN:H) with 20% H", "guest": "Ni", "charge": "0", "method": "Plane-wave PAW DFT in our DFT code, at Γ, in fixed periodic cells with one added atom of the guest. Many starts were proposed by a learned potential, and r²SCAN found every structure here, with a cutoff of 330 eV, coarse grids and a held total spin. Energies are single points at those structures, with a free spin and the program's search for lower electronic states, in r²SCAN, r²SCAN+rVV10 and PBEsol at 570 eV, and in HSE06 and DD-PBE0 at 510 eV. (The cutoffs are smooth, and the program's warnings quote their upper ends, 10% higher.) Another method may prefer another site, spin or path than r²SCAN's. DD-PBE0 is PBE0 with 1/ε∞ of exact exchange, here 0.28. A full shell with a wide gap was tested for a magnetic state only in r²SCAN. There is no spin–orbit coupling, and no thermal or zero-point term. A cell's highest filled and lowest empty Kohn–Sham levels are given where they lie at the guest, shifted for its images, which can put them outside the gap.", "cells": "The film is modelled by 5 periodic cells, with no surface, which were chosen from 12 for a low energy and a wide gap. Each was built from chosen groups, with no dangling bond, by Wooten, Winer and Weaire's bond switching on our own rough springs, at a chosen 2.5 g/cm³, so its chemistry is assumed, and a deposited film has more defects. The learned potential PET-MAD-S 1.6 then relaxed each, with or without a brief anneal, and kept whichever of 40 or more local disturbances lowered it, and r²SCAN+rVV10 relaxed it to zero stress. This record uses 4 of them. Once relaxed, the fourth has one twofold N.", "check_against_measurements": "This film and charge haven't been checked. In the method's main check, which it missed, singly charged ions' barriers in SiO₂ and As₂Se₃ were about a quarter too low. Six looser comparisons were from 56% too low to 31% too high, and four disputed or doubtful measurements were missed by factors of 2 to 9.", "known_errors": "Cells' barriers scatter by a median 21% of their mean. A missed chain leaves a barrier too high, and a missed site too low. Searched twice as hard from another seed, 11 barriers under 2.8 eV moved by a mean of 7% (37% at worst). Higher ones are usually too high: 11 moved by a mean of 12% (39% at worst), mostly downwards. The RPA, at r²SCAN's structures, differed from 113 full shells' barriers by a mean of 4%, and VASP's r²SCAN from 14 barriers by 1%. In cells four times as large, 9 barriers at charge +1 moved by a mean of 1.4%, and 3 other saddles weren't found again. Real films have rarer and deeper traps, and other defects, than a few small cells do.", "film_alone": {"atoms_in_a_cell": {"Si": 44, "N": 62, "H": 26}, "density_g_per_cm3": 2.55, "r²SCAN_permittivity_at_Γ_as_a_median_of_three_cells": {"static": 6.71, "optical": 3.53}, "gap_at_Γ_eV": {"r²SCAN": 4.3, "r²SCAN+rVV10": 4.19, "PBEsol": 3.71, "HSE06": 5.17, "DD-PBE0": 6.19}, "flaws_summed_over_these_cells": {"N with 4 bonds": 1, "N with 2 bonds": 1}}, "definitions": "A cell's barrier is the highest top on the lowest chain of hops found that takes the guest from its lowest site to a site at least 10 Å away, and counts from the lowest site. The search, in r²SCAN, pulled the guest from the low sites in many directions, ran elastic bands between some of them, converged the saddles that mattered, and relaxed to both sides of each. The other methods were run only at the first site and r²SCAN's one or two highest tops, so they can miss their own highest. It's that atom's own barrier, with no field and no other defect. The charge is the whole cell's, and the barrier has no correction for its images. The film's strain energy is that of its atoms as they stand, with the guest taken away, over the untouched film. Its lasting change compares the last site with the first, each emptied and relaxed. Two of the film's atoms count as bonded up to 0.33 Å over their covalent radii's sum, unless both are Si, Ge, B or P and they share two or more N, O or C neighbours. A bond is listed as broken or made only if their distance also changes by over 0.5 Å, and a metal's contacts with metals, Si or Ge aren't listed.", "this_charge's_mean_energy_over_the_stablest_at_mid-gap_eV": {"r²SCAN": 0.0, "HSE06": 0.0}, "methods_spread_percent_of_r²SCAN's": 6, "methods_agree_on_the_cells'_order": true, "rates": {"about": "log₁₀ of the rate a second of such a move, from each method's mean barrier, with an assumed prefactor of 10¹³ a second, no field, and the film and the charge unchanged. An error of 0.2 eV is 1.5 powers of ten at 400 °C.", "100 °C": {"r²SCAN": -20.9, "r²SCAN+rVV10": -20.6, "PBEsol": -18.9, "HSE06": -19.0, "DD-PBE0": -19.0, "r²SCAN's_slowest_and_fastest_cells": [-34.4, -12.8]}, "400 °C": {"r²SCAN": -5.8, "r²SCAN+rVV10": -5.6, "PBEsol": -4.7, "HSE06": -4.7, "DD-PBE0": -4.7, "r²SCAN's_slowest_and_fastest_cells": [-13.3, -1.3]}}, "by_cell": {"cell 1": {"search": "328 pulls and 16 bands met 132 sites and 37 converged saddles, in 12,600 force calls, of which the last 4,159 gained little or nothing.", "r²SCAN": {"lowest_site": {"film's_bonds_changed": {"broken": {"Si–N": 1}}, "neighbours_Å": "H 1.45, N 1.78, Si 2.20", "guest's_Bader_charge_e": -0.07, "cell's_moment_μB": 0, "lowest_empty_level": {"over_the_film's_valence_edge_eV": 2.45, "share_on_the_guest": 0.36}, "film's_strain_energy_eV": 3.54}, "highest_top": {"distance_from_the_lowest_site_Å": 2.4, "film's_bonds_changed_since_then": {"made": {"Si–N": 1}}, "neighbours_Å": "H 1.73, N 1.91", "guest's_Bader_charge_e": 0.18, "cell's_moment_μB": 0, "highest_filled_level": {"over_the_film's_valence_edge_eV": 2.61, "share_on_the_guest": 0.81}, "film's_strain_energy_eV": 0.36}, "hops": [{"top_eV": 2.22, "neighbours_at_the_top_Å": "H 1.73, N 1.91", "next_site_eV": 1.2, "neighbours_there_Å": "N 1.94, N 2.19, Si 2.24", "guest_moves_Å": 3.2, "film's_largest_move_Å": 1.1, "lesser_sites_passed": 2}, {"top_eV": 1.84, "next_site_eV": 1.12, "neighbours_there_Å": "N 1.97, N 2.09, Si 2.21", "guest_moves_Å": 2.1, "film's_largest_move_Å": 0.8, "lesser_sites_passed": 2}, {"top_eV": 2.01, "next_site_eV": 0.94, "neighbours_there_Å": "H 1.46, N 1.97, Si 2.13", "guest_moves_Å": 2.9, "film's_largest_move_Å": 1.2, "lesser_sites_passed": 2}, {"top_eV": 2.07, "neighbours_at_the_top_Å": "H 1.94, H 2.02, N 2.05, N 2.12, Si 2.24, Si 2.26", "next_site_eV": 0.55, "neighbours_there_Å": "N 1.90, N 1.90, N 2.10, Si 2.23", "guest_moves_Å": 3.2, "film's_largest_move_Å": 1.2}, {"top_eV": 1.7, "neighbours_at_the_top_Å": "N 2.01, N 2.02, N 2.02, Si 2.06, Si 2.30, N 2.36", "next_site_eV": 0.48, "neighbours_there_Å": "N 1.82, N 2.01, N 2.04, Si 2.08", "guest_moves_Å": 2.1, "film's_largest_move_Å": 1.8}, {"top_eV": 2.09, "next_site_eV": 1.15, "neighbours_there_Å": "H 1.53, N 1.99, N 2.02, Si 2.20", "guest_moves_Å": 5.6, "film's_largest_move_Å": 0.8, "lesser_sites_passed": 2}], "film's_bonds_changed_at_the_end": {"made": {"Si–N": 1}}, "lasting_change_in_the_film_eV": 0.04}}, "cell 2": {"search": "291 pulls and 12 bands met 148 sites and 22 converged saddles, in 11,650 force calls, of which the last 4,183 gained little or nothing.", "r²SCAN": {"lowest_site": {"film's_bonds_changed": {"broken": {"Si–N": 1}, "made": {"Si–N": 1}}, "neighbours_Å": "H 1.68, N 1.93, N 2.00, Si 2.22", "guest's_Bader_charge_e": 0.07, "cell's_moment_μB": 0, "highest_filled_level": {"over_the_film's_valence_edge_eV": 0.92, "share_on_the_guest": 0.77}, "lowest_empty_level": {"over_the_film's_valence_edge_eV": 3.5, "share_on_the_guest": 0.35}, "film's_strain_energy_eV": 1.33}, "highest_top": {"distance_from_the_lowest_site_Å": 3.6, "film's_bonds_changed_since_then": {"broken": {"Si–N": 1}, "made": {"Si–N": 1}}, "guest's_Bader_charge_e": 0.1, "cell's_moment_μB": 0, "highest_filled_level": {"over_the_film's_valence_edge_eV": 1.75, "share_on_the_guest": 0.79}, "lowest_empty_level": {"over_the_film's_valence_edge_eV": 4.28, "share_on_the_guest": 0.26}, "film's_strain_energy_eV": 1.3}, "hops": [{"top_eV": 2.38, "next_site_eV": 0.8, "neighbours_there_Å": "H 1.48, N 1.93", "guest_moves_Å": 5.0, "film's_largest_move_Å": 1.6, "lesser_sites_passed": 3}, {"top_eV": 1.32, "top_is": "the highest point of a pull or a band, as no saddle converged", "neighbours_at_the_top_Å": "H 1.47, Si 2.11, N 2.26, N 2.37", "next_site_eV": 0.75, "guest_moves_Å": 1.7, "film's_largest_move_Å": 1.0}, {"top_eV": 1.66, "neighbours_at_the_top_Å": "H 1.50, H 1.80", "next_site_eV": 0.64, "neighbours_there_Å": "H 1.47, N 2.04, Si 2.10, N 2.19", "guest_moves_Å": 2.5, "film's_largest_move_Å": 1.1, "lesser_sites_passed": 1}, {"top_eV": 2.05, "neighbours_at_the_top_Å": "H 1.64, N 2.04, N 2.15, Si 2.47", "next_site_eV": 0.67, "neighbours_there_Å": "H 1.45, N 1.93, Si 2.08", "guest_moves_Å": 3.9, "film's_largest_move_Å": 1.5, "lesser_sites_passed": 2}, {"top_eV": 1.26, "neighbours_at_the_top_Å": "H 1.46, N 2.18, N 2.42", "next_site_eV": 0.75, "neighbours_there_Å": "H 1.44, N 2.02, Si 2.15, N 2.15", "guest_moves_Å": 2.0, "film's_largest_move_Å": 1.0, "lesser_sites_passed": 1}, {"top_eV": 1.95, "neighbours_at_the_top_Å": "H 1.49, N 1.91, Si 2.12", "next_site_eV": 1.68, "neighbours_there_Å": "H 1.50, N 1.89, N 2.06, Si 2.18", "guest_moves_Å": 2.8, "film's_largest_move_Å": 3.0, "lesser_sites_passed": 2}], "film's_bonds_changed_at_the_end": {"broken": {"Si–N": 1, "Si–H": 1}, "made": {"Si–N": 1}}, "lasting_change_in_the_film_eV": 0.0}}, "cell 4": {"search": "12 paths that a learned potential proposed, 484 pulls (51 of them drawing together atoms of the film that had lost a bond) and 21 bands met 194 sites and 72 converged saddles, in 18,235 force calls, of which the last 7,463 gained little or nothing. It had gone on from a lower site that was found after it first ended.", "r²SCAN": {"lowest_site": {"film's_bonds_changed": {"broken": {"Si–N": 3, "Si–H": 1}, "made": {"Si–N": 2, "Si–H": 1}}, "neighbours_Å": "N 1.89, N 1.98, N 2.14, Si 2.23", "guest's_Bader_charge_e": 0.32, "cell's_moment_μB": 0, "highest_filled_level": {"over_the_film's_valence_edge_eV": 1.07, "share_on_the_guest": 0.68}, "lowest_empty_level": {"over_the_film's_valence_edge_eV": 3.11, "share_on_the_guest": 0.42}, "film's_strain_energy_eV": 1.93, "atoms_within_3.6_Å_of_the_guest_xyz": "N 0.64 1.78 -0.05; N -0.08 -1.80 0.83; N -0.32 0.67 2.01; Si 1.09 -0.61 -1.84; Si 1.10 1.61 1.56; H 0.76 -2.32 0.67; Si -0.03 -0.96 2.37; H -1.42 1.11 -2.27; N -2.54 -1.17 0.80; N 2.58 0.18 -1.51; Si -1.62 -2.53 0.48; Si 3.05 -0.07 0.07; N 2.61 -1.65 0.69; N 1.26 -2.43 -1.71; H -3.14 -0.90 0.03; N 2.79 1.11 1.34; Si 0.59 3.30 -0.58; N 0.90 -0.15 -3.48"}, "highest_top": {"distance_from_the_lowest_site_Å": 8.5, "film's_bonds_changed_since_then": {"broken": {"Si–N": 2, "Si–H": 1, "N–H": 1}, "made": {"Si–N": 3, "Si–H": 1, "N–H": 1}}, "neighbours_Å": "H 1.59, N 1.82, Si 2.83", "guest's_Bader_charge_e": 0.21, "cell's_moment_μB": 0, "highest_filled_level": {"over_the_film's_valence_edge_eV": 2.42, "share_on_the_guest": 0.86}, "film's_strain_energy_eV": 0.86}, "hops": [{"top_eV": 0.79, "neighbours_at_the_top_Å": "H 1.59, N 1.97, Si 2.18, N 2.25", "next_site_eV": 0.26, "guest_moves_Å": 1.1, "film's_largest_move_Å": 1.6}, {"top_eV": 3.07, "neighbours_at_the_top_Å": "N 1.99, N 2.05, N 2.06, Si 2.15, N 2.46", "next_site_eV": 1.82, "guest_moves_Å": 2.3, "film's_largest_move_Å": 2.4, "lesser_sites_passed": 3}, {"top_eV": 3.0, "neighbours_at_the_top_Å": "H 1.43, H 1.99, N 2.08, Si 2.15, Si 2.51", "next_site_eV": 1.39, "neighbours_there_Å": "H 1.47, H 1.55, H 1.57", "guest_moves_Å": 2.4, "film's_largest_move_Å": 2.0, "lesser_sites_passed": 1}, {"top_eV": 3.22, "neighbours_at_the_top_Å": "N 1.90, H 2.06, Si 2.14", "next_site_eV": 1.67, "neighbours_there_Å": "N 1.90, N 1.92, Si 2.19, N 2.39, Si 2.60", "guest_moves_Å": 5.9, "film's_largest_move_Å": 1.3, "lesser_sites_passed": 5}, {"top_eV": 2.75, "neighbours_at_the_top_Å": "H 1.45, N 1.89", "next_site_eV": 1.62, "neighbours_there_Å": "H 1.42, N 1.88, N 1.88, N 2.53", "guest_moves_Å": 1.2, "film's_largest_move_Å": 2.2, "lesser_sites_passed": 1}, {"top_eV": 3.51, "neighbours_at_the_top_Å": "H 1.59, N 1.82, Si 2.83", "next_site_eV": 1.79, "neighbours_there_Å": "H 1.50, N 1.96, Si 2.10, N 2.38", "guest_moves_Å": 2.6, "film's_largest_move_Å": 1.5, "lesser_sites_passed": 1}], "film's_bonds_changed_at_the_end": {"broken": {"Si–N": 2, "Si–H": 1, "N–H": 1}, "made": {"Si–N": 3, "Si–H": 1, "N–H": 1}}, "lasting_change_in_the_film_eV": 0.04}}}, "doubts": ["Some of these results are doubtful; see the notes after them."], "notes_on_the_results": {"doubts": ["At the highest top in cell 1, the state in DD-PBE0 has opposite spins on different atoms, but the structure was found without spin."]}, "run_times": ["further relaxations at one charge, in r²SCAN at the searches' cutoff, in our DFT code, 4 runs (133 atoms): 1,156 to 1,717 s each on 16 vCPUs (AMD EPYC 9755, Intel Xeon).", "a stretch of the search for hops, in r²SCAN at the searches' cutoff, in our DFT code, 11 runs (133 atoms): 901 to 7,807 s each on 16 vCPUs (AMD EPYC, Intel Xeon, Intel Xeon 6975P-C).", "bands that could complete a lower chain, in r²SCAN at the searches' cutoff, in our DFT code, 5 runs (133 atoms): 29 to 90 s each on one H100.", "single points in r²SCAN, with the search for lower states, in our DFT code, 16 runs (132 to 133 atoms): 38 to 2,506 s each on 8 vCPUs (AMD EPYC, AMD EPYC 9755, Intel Xeon).", "single points in r²SCAN, then r²SCAN+rVV10, then PBEsol, with the search for lower states, in our DFT code, 10 runs (133 atoms): 194 to 631 s each on 8 vCPUs (AMD EPYC, AMD EPYC 9755, Intel Xeon).", "single points in HSE06, then DD-PBE0, with the search for lower states, in our DFT code, 5 runs (133 atoms): 632 to 2,091 s each on 16 vCPUs (AMD EPYC, Intel Xeon).", "relaxations of the film with the guest taken out, in r²SCAN at the searches' cutoff, in our DFT code, 5 runs (132 atoms): 170 to 942 s each on 4 vCPUs (AMD EPYC 9755, Intel Xeon).", "single points in HSE06, then DD-PBE0, with the search for lower states, in our DFT code, 5 runs (133 atoms): 29 to 63 s each on one H100.", "a stretch of the search for hops, in r²SCAN at the searches' cutoff, in our DFT code, 2 runs (133 atoms): 392 to 857 s each on one H100.", "searches for saddles and their ends with a learned potential, and not DFT, 2 runs (133 atoms): 425 to 515 s each on one shared H100.", "saddles from proposed paths, in r²SCAN at the searches' cutoff, in our DFT code (133 atoms): 192 s on one H100."]}